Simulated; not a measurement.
{"formula": "Sr3Ce2ZrAs6", "space_group": "C2/m", "property": "refractive index and optical absorption", "method": {"name": "r²SCAN+rVV10 by independent particles, moved to HSE06's gap, without excitons, local fields, phonons or spin–orbit coupling", "program": "dft", "known_error": "In our tests on 54 crystals with direct gaps over 1.2 eV, it missed the refractive index measured below the gap by 3% on average, while Abbe numbers were about a quarter too high, and absorption near the edge was often only half the measured."}, "notes": ["r²SCAN+rVV10 misplaces the f levels of Ce, so the transitions from or to them are unreliable.", "The onsets share the error of HSE06's gap. In our three tests on gaps that end in an empty f level, HSE06 without spin–orbit coupling lay 0 to 1.1 eV above the measured optical gap.", "The remaining notes are on the crystal's structure and ground state.", "r²SCAN leaves the 4f electron of trivalent Ce at the Fermi level, which can make an insulator a metal. A partly filled 4f shell has several states in r²SCAN, and a calculation can end in one that is up to 0.1 eV per atom above the lowest."], "caution": "Some of these results are doubtful; see the notes after them.", "structure": {"cell": {"a": 7.296, "b": 12.639, "c": 7.468, "beta": 109.04}, "sites": [["Sr", "2a", 0, 0, 0], ["Sr", "4g", 0, 0.3316, 0], ["Ce", "4h", 0, 0.1664, 0.5], ["Zr", "2d", 0, 0.5, 0.5], ["As", "4i", 0.2513, 0, 0.718], ["As", "8j", 0.2333, 0.3391, 0.7175]], "relaxed_in": "r²SCAN+rVV10", "starting_structure": "a calculated one from the Alexandria database"}, "values": {"refractive_index_at_long_wavelengths": 3.77, "electronic_permittivity": 14.2, "refractive_index_at_589_nm": 3.03, "refractive_index_at_589_nm_by_polarisation": {"along b": 2.96, "at 4° from a": 3.02, "nearly perpendicular to the ab plane": 3.25}, "birefringence_at_long_wavelengths": 0.496, "birefringence_at_589_nm": 0.291, "abbe_number": null, "onset_of_direct_absorption_at_1_per_μm_eV": 1.24, "onset_above_band_gap_eV": 0.59, "onset_of_direct_absorption_at_10_per_μm_eV": 1.34, "direct_absorption_at_589_nm_per_μm": 46, "efficiency_of_an_ideal_solar_cell_0.5_μm_thick_by_direct_absorption_percent": 13.3}, "ground_state": {"method": "r²SCAN+rVV10", "program": "dft", "energy_above_hull_meV_per_atom": 5, "magnetic_order": "none"}, "notes_on_the_results": {"notes": ["Every transition is moved up by 0.39 eV, which makes the least direct gap 1.04 eV, as in HSE06. The band gap in HSE06 is 0.65 eV, and without phonons nothing is absorbed between the two.", "The transition across r²SCAN+rVV10's least direct gap, at Γ, is forbidden or nearly so: its Kane energy 2|p|²/m is under 0.01 eV. The first transition at that point whose mean Kane energy is 1 eV or more lies 1.29 eV higher.", "The polarisations' onsets lie close together: their spread, from where one reaches 1 per μm to where all do, is 0.02 eV.", "Up to 8 eV, the mean ε₂, smoothed by 0.1 eV, has peaks of 22 at 1.8 eV, 7.2 at 3.7 eV and 8.9 at 6.0 eV.", "Light of 589 nm lies above the direct gap, so the index there is the real part of a complex one, which we haven't tested and which can change fast with the wavelength. The mean index doesn't rise from 656 nm to 486, where it is 3.98 and 2.97, so it has no Abbe number.", "Sunlight (AM1.5G) offers 61.1 mA/cm² above the band gap of 0.65 eV, of which a film 500 nm thick on a mirror, with no reflection at its front, absorbs 40.0 by direct transitions. With only the radiative loss of a perfect absorber with that gap, a film's efficiency would be 13.3%. With so indirect a gap a real film also absorbs with a phonon's help, as silicon does, and could be far more efficient.", "Spin–orbit coupling, which is left out, narrows the band gap by 0.06 eV, and may move the onsets by as much.", "The remaining notes are on the crystal's structure and ground state.", "At its size, the gap in r²SCAN+rVV10 is typically 20 to 40% too narrow, by our tests, and can be under half the real one.", "Its Ce comes out tetravalent, with no moment, which is doubtful in a compound without N, O, F or Cl: in our tests Ce was trivalent in all 30 such compounds that had a gap and a measured structure, though most of their formulas ask for that. So the real crystal, if it exists, may have moments on Ce, and then a narrower gap or none, whatever the method's usual error."]}, "run_times": {"this_property": ["HSE06 single point with band energies (12 atoms, 60 k-points, bands at 8 k-points): 7.3 min on 16 vCPUs (Intel Xeon).", "r²SCAN+rVV10 single point with independent-particle optics (12 atoms, 108 k-points, 181 bands, k·p interpolation between the k-points): 41 s on 16 vCPUs (AMD EPYC).", "r²SCAN+rVV10 single point with independent-particle optics (12 atoms, 108 k-points, 1 k-point for the optics, 63 empty bands): 42 s on 16 vCPUs (Intel Xeon).", "Together these used 2.3 vCPU-hours."]}}